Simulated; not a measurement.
{"formula": "AgCoPtO4", "space_group": "Imma", "property": "surface energy and band edges", "of": {"face": "(1 1 0)", "termination": "half a plane of Ag, with O at 0.84 Å beneath it as cut"}, "method": {"name": "r²SCAN+U (U = 2.3 eV on Co) on a slab, with HSE06 for the band edges that are marked so", "program": "dft", "known_error": "In our tests on ten faces, ionisation energies were on average 0.4 eV off in HSE06 and 0.8 in r²SCAN, and up to 1.1 and 1.7 too low (MgO), and seven faces' affinities 0.3 and 0.4 eV off on average, and up to 0.9 and 1.2; the surface energy is untested. No slab in those tests had a U."}, "notes": ["The slab has no spin, so any moment that Co would take up at the face is left out.", "The band edges are the crystal's own, and leave out the face's states in the gap.", "The cut leaves half of one plane on each side, and a face that ends in a whole plane can have very different values.", "The cut breaks 5.4 Ag–O (2.17 to 2.27 Å), 5.4 Co–O (1.92 Å) and 5.4 Pt–O (2.05 Å) bonds per nm², for the two new faces together.", "With a U, the d or f electrons at a face may have several states, and no other was sought.", "The slab is bare and stoichiometric. A learned potential (PET-OMat) chose its cut and starting positions, from which r²SCAN+U relaxed it, with its middle held. A reconstruction may have been missed.", "The values leave out spin–orbit coupling.", "The remaining notes are on the crystal's structure and ground state.", "r²SCAN+U puts Cu's and Ag's filled d levels too high, so such a compound's gap is typically 0.8 to 1.5 eV too narrow, and can close."], "caution": "Some of these results are doubtful; see the notes after them.", "values": {"surface_energy_J_per_m2": 1.46, "ionisation_energy_eV": 5.46, "electron_affinity_eV": 4.14, "ionisation_energy_hse06_eV": 6.03, "electron_affinity_hse06_eV": 3.63, "gap_at_face_eV": 0.47, "filled_surface_states_above_valence_top_eV": 0.3, "empty_surface_states_below_conduction_bottom_eV": 0.54, "tensile_surface_stress_averaged_over_directions_N_per_m": 0.5, "outer_atoms_move_out_from_slab_middle_A": {"Ag": -0.27}}, "structure": {"cell": {"a": 5.795, "b": 6.385, "c": 8.645}, "sites": [["Ag", "4e", 0, 0.25, 0.6561], ["Co", "4c", 0.25, 0.25, 0.25], ["Pt", "4a", 0, 0, 0], ["O", "8h", 0, 0.0546, 0.2328], ["O", "8i", 0.2186, 0.25, 0.0265]], "relaxed_in": "r²SCAN+U (U = 2.3 eV on Co)", "starting_structure": "a calculated one from the Alexandria database", "slab": {"atoms": 140, "thickness_A": 21.5, "surface_cell": {"a": 8.64, "b": 8.62, "gamma": 90.0}}}, "ground_state": {"method": "r²SCAN+U", "program": "dft", "energy_above_hull_meV_per_atom": 57, "magnetic_order": "none"}, "notes_on_the_results": {"notes": ["The band edges in HSE06 rest on its gap for the crystal, of 2.39 eV. If this gap lies between the filled and the empty d levels of Co, HSE06 may overstate it, since in pyrite it sets such levels over 1 eV farther apart than GW does (Zhang and Jiang, 2021, Front. Chem. 9, 747972).", "Another cut of this face, which the learned potential puts about as low or lower, wasn't calculated to the end or failed a check."]}, "run_times": {"this_property": ["The learned potential PET-OMat, first guess at the structure, which DFT may not use (14 atoms): 7 s on 4 vCPUs (AMD EPYC).", "The learned potential PET-OMat, screening and relaxations of candidate slabs, 3 runs (at most 128 atoms): from 2.0 min (1 face) to 7.8 min (12 faces) on 16 vCPUs (Intel Xeon), summing to 12 min.", "r²SCAN+U single point, 23 runs: from 13 s (28 atoms, 128 k-points) to 7.3 min (140 atoms, 45 k-points, cell with vacuum) on 16 vCPUs, summing to 50 min.", "r²SCAN+U single point, 4 runs: from 9 s (14 atoms, 80 k-points) to 21 s (28 atoms, 48 k-points) on 4 vCPUs, summing to 54 s.", "r²SCAN+U relaxation in a fixed cell, 7 runs (cell with vacuum): from 44 s (84 atoms, 4 k-points, 6 steps) to 7.6 min (140 atoms, 24 k-points, 5 steps) on 16 vCPUs, summing to 23 min.", "HSE06 single point with band energies (14 atoms, 5×5×5 k-mesh, bands at 5 k-points): 25 s on 16 vCPUs (AMD EPYC).", "r²SCAN+U single point with band energies, 2 runs (14 atoms, bands at 1 k-point): 7 s (5×5×5 k-mesh) and 7 s (48 k-points) on 4 vCPUs.", "r²SCAN+U single point with band energies, 2 runs (140 atoms, cell with vacuum): 7.1 min (15 k-points, bands at 17 k-points) and 12 min (16 k-points, bands at 16 k-points) on 16 vCPUs (Intel Xeon).", "HSE06 single point, 3 runs (84 atoms, cell with vacuum): from 2.8 min (4 k-points) to 11 min (8 k-points) on 16 vCPUs, summing to 20 min.", "Together these used 33 vCPU-hours.", "These runs were for 6 cuts of its faces together."]}}